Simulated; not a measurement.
{"formula": "V2NiIr9", "space_group": "P4/mmm", "property": "electric field gradients and quadrupole couplings", "method": {"name": "r²SCAN", "program": "our DFT code", "known_error": "These runs use our DFT code's usual PAW data, as the ground state did."}, "notes": ["The gradients are for atoms at rest. Vzz is the tensor's principal value of largest size. A coupling is the size of eQVzz/h, for the isotope's tabulated quadrupole moment Q (Stone, IAEA, INDC(NDS)-0833, 2021). A site's number counts its element's sites in the structure's order.", "Spin–orbit coupling is left out, which can move the gradients at and beside Ir. In our tests it moved some heavy elements' by next to nothing, and Bi's in Bi₂Se₃ by over half.", "The gradients are those of the magnetic state, whose order, uneven filling of the orbitals or slight distortion can give a site a gradient or an asymmetry that the structure's symmetry forbids. Where it makes a site's atoms differ, the largest is given. An NQR line leaves out the hyperfine field of that order, which would split it."], "caution": "Some of these results are doubtful; see the notes after them.", "values": {"sites": {"V": {"Vzz_1e21_V_per_m2": 0.1, "asymmetry": 0.08, "isotope": "51V", "quadrupole_coupling_size_MHz": 0.12, "highest_NQR_line_MHz": 0.026}, "Ni": {"Vzz_1e21_V_per_m2": -1.98, "asymmetry": 0.04, "isotope": "61Ni", "quadrupole_coupling_size_MHz": 7.75, "highest_NQR_line_MHz": 3.88}, "Ir1": {"Vzz_1e21_V_per_m2": -5.0, "asymmetry": 0.04, "Vzz_axis": "along c", "isotope": "191Ir", "quadrupole_coupling_size_MHz": 98.6, "highest_NQR_line_MHz": 49.3}, "Ir2": {"Vzz_1e21_V_per_m2": -5.28, "asymmetry": 0.11, "Vzz_axis": "at right angles to c", "isotope": "191Ir", "quadrupole_coupling_size_MHz": 104, "highest_NQR_line_MHz": 52.2}, "Ir3": {"Vzz_1e21_V_per_m2": -6.23, "asymmetry": 0.0, "Vzz_axis": "along c", "isotope": "191Ir", "quadrupole_coupling_size_MHz": 123, "highest_NQR_line_MHz": 61.5}, "Ir4": {"Vzz_1e21_V_per_m2": -5.51, "asymmetry": 0.29, "Vzz_axis": "at right angles to c", "isotope": "191Ir", "quadrupole_coupling_size_MHz": 109, "highest_NQR_line_MHz": 55.1}}}, "structure": {"cell": {"a": 3.8, "c": 11.386}, "sites": [["V", "2g", 0, 0, 0.3274], ["Ni", "1a", 0, 0, 0], ["Ir", "1c", 0.5, 0.5, 0], ["Ir", "2e", 0, 0.5, 0.5], ["Ir", "2h", 0.5, 0.5, 0.3339], ["Ir", "4i", 0, 0.5, 0.1687]], "relaxed_in": "r²SCAN", "starting_structure": "a calculated one from the Alexandria database"}, "ground_state": {"method": "r²SCAN", "program": "our DFT code", "energy_above_hull_meV_per_atom": 29, "magnetic_order": "antiferromagnetic", "kind_of_order_is_decided_in_this_method": false}, "notes_on_the_results": {"notes": ["At Ir2, a coarser mesh of k-points changes the gradient by 8%.", "By Löwdin's projections in our DFT code, Ir2's d orbitals hold 7.90 electrons, and dxy + dx²−y² − (dxz + dyz)/2 − dz² is +0.06, with z along the axis of Vzz; Ir3's d orbitals hold 7.88 electrons, and dxy + dx²−y² − (dxz + dyz)/2 − dz² is +0.05, with z along the axis of Vzz; Ir4's d orbitals hold 7.90 electrons, and dxy + dx²−y² − (dxz + dyz)/2 − dz² is +0.04, with z along the axis of Vzz. These counts move charge from anions to cations, so they compare only between sites with like neighbours, and to about 0.03 electron. A positive imbalance makes Vzz more positive, but uneven p orbitals, which aren't counted, often outweigh it.", "The gradient at Ir1, Ir2, Ir3 and Ir4 is less sure than the known error says.", "The gradient at Ni is less sure than the known error says. In our repeats of gradients over 0.3 × 10²¹ V/m² that passed our other checks, our DFT code's and VASP's sizes differed by over a quarter at 17 of 48 sites of Ni, against 4% of the sites of most other elements.", "At V and Ni, a coarser mesh of k-points may change the gradient by up to a quarter, or by 0.04 × 10²¹ V/m² where it is small.", "The remaining notes are on the crystal's structure and ground state.", "The magnetic order is undecided, since the lowest states are too close to rank with confidence. DFT often gives a metal weak moments that the real one lacks, so this one's may not be real."]}, "run_times": {"this_property": ["Our DFT code, r²SCAN single point with electric field gradients (24 atoms, 576 k-points, spin-polarised): 5.7 min on 16 vCPUs (Intel Xeon).", "Our DFT code, r²SCAN single point with electric field gradients on a coarser k-mesh as a check (24 atoms, 320 k-points, spin-polarised): 2.0 min on 16 vCPUs (Intel Xeon).", "Our DFT code, r²SCAN single point (24 atoms, 400 k-points, spin-polarised): 2.2 min on 16 vCPUs (AMD EPYC).", "Together these used 2.6 vCPU-hours."]}}